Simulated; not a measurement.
{"formula": "La2Cu2O2TeSe", "space_group": "P4mm", "property": "phonon spectrum", "method": {"name": "harmonic phonons by finite displacements in r²SCAN", "program": "Our DFT code for the forces and phonopy 4.13 for the interpolation, with our own scripts for the force constants and sums", "known_error": "In our tests of r²SCAN, 11 of 136 crystals with a measured structure had an imaginary mode, and in 7 crystals whose lowest mode was at 20i to 73i cm⁻¹, VASP's lay within 9 cm⁻¹ of it."}, "notes": ["The force constants are from frozen waves at 7 distinct wavevectors, on a superlattice that is at least 11 Å across.", "The LO–TO splitting is from Born charges and ε∞ found by perturbation theory in our DFT code with r²SCAN.", "The optical frequencies at Γ are without the shift of the longitudinal modes.", "The zone's boundary is listed only where a wave doubles the cell.", "The dispersion's lines are in the reciprocal axes of the conventional cell, and run from Γ up to the wave that doubles the primitive cell. A point with * is interpolated, which is least sure for the lowest branches, and can make a real mode imaginary. At ζ = 0 the longitudinal modes have their shift for that direction.", "A negative frequency is an imaginary one.", "The values leave out spin–orbit coupling.", "The remaining notes are on the crystal's structure and ground state.", "r²SCAN binds monovalent Cu in oxides too weakly against divalent Cu and the metal, by about 0.1 eV for each Cu atom in our test against measurement. So it makes Cu₂O unstable against CuO and Cu, though the real one is stable.", "r²SCAN puts Cu's and Ag's filled d levels too high, so such a compound's gap is typically 0.6 to 1.1 eV too narrow, and can close.", "With spin–orbit coupling a gap in r²SCAN is usually too narrow, so it needn't be nearer the real one than the gap without."], "caution": "Some of these results are doubtful; see the notes after them.", "values": {"has_imaginary_modes": true, "most_imaginary_frequency_cm-1": -12, "most_imaginary_at": "Z", "highest_frequency_cm-1": 526, "optical_frequencies_at_gamma_cm-1": [29, 29, 63, 63, 83, 101, 115, 115, 120, 120, 138, 147, 147, 156, 192, 292, 292, 298, 418, 418, 426], "highest_longitudinal_frequency_at_gamma_cm-1": 526, "frequencies_at_zone_boundary_cm-1": {"Z": [-12, -12, 43, 43, 56, 56, 61, 64, 102, 112, 112, 123, 123, 146, 146, 151, 166, 193, 292, 292, 297, 418, 418, 526], "R": [35, 38, 59, 65, 73, 86, 87, 89, 100, 105, 126, 136, 143, 148, 163, 166, 184, 187, 318, 319, 353, 365, 445, 455], "X": [35, 38, 57, 59, 74, 87, 95, 95, 100, 105, 126, 136, 144, 145, 163, 164, 184, 187, 320, 322, 353, 365, 443, 452], "M": [39, 56, 65, 65, 80, 98, 115, 115, 120, 122, 144, 144, 150, 160, 160, 170, 203, 203, 263, 282, 283, 283, 506, 516], "A": [39, 56, 66, 66, 80, 98, 114, 114, 119, 122, 145, 145, 151, 161, 161, 170, 202, 202, 263, 282, 284, 284, 505, 514]}, "dispersion_cm-1": {"(ζ, 0, 0)": {"ζ = 0": [0, 0, 0, 29, 29, 63, 65, 83, 101, 115, 118, 120, 133, 138, 147, 150, 156, 192, 292, 298, 386, 418, 419, 426], "ζ = 1/24*": [-3, 8, 15, 30, 32, 63, 66, 82, 101, 115, 120, 120, 133, 138, 147, 150, 156, 191, 292, 298, 387, 415, 418, 429], "ζ = 1/8*": [15, 23, 32, 43, 46, 66, 68, 78, 100, 115, 120, 130, 137, 138, 146, 154, 158, 186, 296, 298, 392, 401, 414, 439], "ζ = 1/4*": [35, 37, 41, 59, 63, 72, 76, 87, 97, 114, 122, 140, 142, 144, 155, 161, 162, 179, 300, 311, 366, 403, 417, 449], "ζ = 3/8*": [36, 39, 58, 61, 66, 81, 91, 91, 102, 110, 124, 139, 142, 144, 161, 164, 175, 184, 307, 332, 339, 384, 434, 453], "ζ = 1/2": [35, 38, 57, 59, 74, 87, 95, 95, 100, 105, 126, 136, 144, 145, 163, 164, 184, 187, 320, 322, 353, 365, 443, 452]}, "(ζ, ζ, 0)": {"ζ = 0": [0, 0, 0, 29, 29, 63, 65, 83, 101, 115, 118, 120, 133, 138, 147, 150, 156, 192, 292, 298, 386, 418, 419, 426], "ζ = 1/24*": [-4, 13, 20, 32, 33, 63, 66, 82, 100, 116, 120, 122, 133, 138, 147, 151, 156, 190, 290, 299, 389, 412, 417, 432], "ζ = 1/8*": [19, 38, 46, 47, 49, 69, 74, 76, 96, 124, 126, 133, 137, 138, 149, 155, 159, 182, 285, 300, 385, 403, 414, 449], "ζ = 1/4*": [41, 52, 62, 63, 68, 71, 86, 92, 108, 130, 136, 140, 142, 153, 158, 164, 165, 185, 276, 297, 344, 359, 460, 479], "ζ = 3/8*": [39, 54, 65, 67, 78, 94, 95, 107, 118, 127, 143, 144, 148, 158, 159, 168, 191, 198, 270, 289, 304, 305, 494, 504], "ζ = 1/2": [39, 56, 65, 65, 80, 98, 115, 115, 120, 122, 144, 144, 150, 160, 160, 170, 203, 203, 263, 282, 283, 283, 506, 516]}, "(0, 0, ζ)": {"ζ = 0": [0, 0, 0, 29, 29, 63, 63, 94, 101, 115, 115, 120, 120, 147, 147, 148, 166, 192, 292, 292, 298, 418, 418, 526], "ζ = 1/8*": [-5, -5, 17, 31, 31, 62, 62, 92, 101, 114, 114, 121, 121, 147, 147, 148, 166, 192, 292, 292, 298, 418, 418, 526], "ζ = 1/4*": [-9, -9, 33, 36, 36, 60, 60, 85, 102, 113, 113, 122, 122, 147, 147, 149, 166, 192, 292, 292, 298, 418, 418, 526], "ζ = 3/8*": [-11, -11, 41, 41, 48, 58, 58, 75, 102, 112, 112, 123, 123, 146, 146, 150, 166, 193, 292, 292, 297, 418, 418, 526], "ζ = 1/2": [-12, -12, 43, 43, 56, 56, 61, 64, 102, 112, 112, 123, 123, 146, 146, 151, 166, 193, 292, 292, 297, 418, 418, 526]}}, "density_of_states": {"bin_width_cm-1": 40, "percent_of_modes": [5, 19, 15, 22, 14, 0, 1, 9, 4, 3, 2, 4, 3, 0], "percent_imaginary": "<0.1"}, "mean_frequency_cm-1": null, "zero_point_energy_meV_per_atom": null, "vibrational_entropy_J_per_K_mol_atoms": null, "isochoric_heat_capacity_J_per_K_mol_atoms": null}, "structure": {"cell": {"a": 4.117, "c": 9.111}, "sites": [["La", "1a", 0, 0, 0], ["La", "1b", 0.5, 0.5, 0.2658], ["Cu", "2c", 0.5, 0, 0.6597], ["O", "2c", 0.5, 0, 0.134], ["Te", "1a", 0, 0, 0.4768], ["Se", "1b", 0.5, 0.5, 0.8172]], "relaxed_in": "r²SCAN", "starting_structure": "a calculated one from the Open Quantum Materials Database"}, "ground_state": {"method": "r²SCAN", "program": "our DFT code", "energy_above_hull_meV_per_atom": 9, "magnetic_order": "none"}, "notes_on_the_results": {"notes": ["There are imaginary modes at 1 of the 7 wavevectors that were calculated. The lowest calculated mode is 12i cm⁻¹ at Z. It has 38% of its kinetic energy on Cu, 31% on La, 15% on Te and 13% on Se, and moves the atoms mostly perpendicular to c. Cu moves furthest. So the crystal would probably distort at 0 K, unless zero-point motion prevents it. Heat can make such a structure stable, which harmonic phonons can't show.", "The sums over the modes don't count as values, since they need every mode to be real. With every imaginary mode taken as a real one of the same size, the sums over the zone give a mean frequency of 176 cm⁻¹, a zero-point energy of 32.7 meV per atom, and at 298 K an entropy of 36.3 and a heat capacity of 23.0 J/(K·mol of atoms). The lowest gap in the spectrum runs from 203 to 263 cm⁻¹."]}, "run_times": {"this_property": ["Our DFT code, r²SCAN single point, 13 runs (8 atoms, 144 k-points): 14 to 28 s each on 4 vCPUs (AMD EPYC), summing to 5.3 min.", "Our DFT code, r²SCAN single point, 44 runs: from 12 s (16 atoms, 72 k-points) to 49 s (32 atoms, 36 k-points) on 16 vCPUs (AMD EPYC), summing to 17 min.", "Our DFT code, r²SCAN DFPT permittivity and Born charges with their ground state (8 atoms, 100 k-points, 324-point k-mesh for the density and further k-points of its own for the field's response): 75 s on 4 vCPUs (AMD EPYC).", "phonopy, phonon spectrum and thermal properties from given force constants (8 atoms): 2 s on 4 vCPUs (AMD EPYC).", "phonopy, phonon density of states from given force constants (8 atoms): 2 s on 4 vCPUs (AMD EPYC).", "phonopy, phonon dispersion from given force constants (8 atoms): 2 s on 4 vCPUs (AMD EPYC).", "Together these used 4.9 vCPU-hours."]}}